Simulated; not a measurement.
{"formula": "K2Ag2TeO6", "space_group": "C2/m", "property": "band gap", "method": {"name": "HSE06, without phonons or spin–orbit coupling, but for the values that name the coupling", "program": "dft", "known_error": "We have no test on such magnets, and in our tests on 44 magnetic insulators of 3d metals HSE06 missed the measured gap by 0.7 eV on average."}, "notes": ["Whether the gap is direct is judged in the zone of the magnetic cell, which is twice as large as the crystal's primitive cell and folds its bands.", "That is with the moments along c, and is only an estimate, since a magnet's band edges may be other states in the two methods.", "The remaining notes are on the crystal's structure and ground state.", "r²SCAN can choose the wrong magnetic order, or give one to a crystal that really has none."], "structure": {"cell": {"a": 6.108, "b": 9.359, "c": 6.654, "beta": 113.81}, "sites": [["K", "4g", 0, 0.1846, 0], ["Ag", "4h", 0, 0.3327, 0.5], ["Te", "2c", 0, 0, 0.5], ["O", "4i", 0.223, 0, 0.3482], ["O", "8j", 0.1865, 0.148, 0.6951]], "relaxed_in": "r²SCAN", "starting_structure": "a calculated one, made by putting other elements into a structure from the Materials Project or the Crystallography Open Database and relaxing it with the learned potential PET-OMat"}, "values": {"band_gap_eV": 1.98, "gap_type": "indirect", "least_direct_gap_eV": 2.06, "band_gap_with_spin_orbit_eV": 1.97, "sizes_of_the_largest_moments_within_atomic_spheres_μB": {"Ag": 0.45, "O": 0.18}}, "ground_state": {"method": "r²SCAN", "program": "dft", "energy_above_hull_meV_per_atom": 19, "band_gap_eV": 0.72, "band_gap_with_spin_orbit_eV": 0.71, "magnetic_order": "antiferromagnetic"}, "notes_on_the_results": {"notes": ["The gap with spin–orbit coupling is HSE06's, less the 0.01 eV that the coupling takes from the gap in r²SCAN on this structure."]}, "run_times": {"this_property": ["HSE06 single point with band energies (22 atoms, 24 k-points, bands at 11 k-points, spin-polarised): 73 s on 16 vCPUs (Intel Xeon 6975P-C)."]}}